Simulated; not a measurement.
{"formula": "Pd8SbAs2", "space_group": "C2/m", "property": "optical response and colour of a metal", "method": {"name": "r²SCAN", "program": "dft", "known_error": "In our tests on 21 metals, its reflectance near 633 nm missed the measured one by 4 percentage points in the median, but by 19 to 28 in copper, TiN and AuAl₂, and in an earlier test by 38 in VN."}, "notes": ["The spectrum is that of independent particles, without local fields or spin–orbit coupling. The free electrons' damping isn't calculated, but taken as 0.1 eV. The transitions between bands are smeared by 0.1 eV, and their lifetimes, which would smooth peaks and dips, are left out.", "A reflectance is a flat surface's at normal incidence, and the colour is that of its mirror reflection in daylight. They and ε are means over polarisations. The film is free-standing and has that mean ε, and the sunlight is AM1.5G. The sphere is far smaller than the wavelength, and a value for a range is a mean over photon energy.", "The lowest plasmon is taken as the first energy at which ε₁ rises through zero with an ε₂ under 2, or under 5 if that zero is sharp. The strongest peak of energy loss can lie far higher. Over 8 eV ε₁ often grazes zero, so the plasmon can be many eV wide, and another zero could have counted. Its energy hasn't been tested against measurement."], "structure": {"cell": {"a": 7.482, "b": 11.085, "c": 4.475, "beta": 106.46}, "sites": [["Pd", "4g", 0, 0.239, 0], ["Pd", "4i", 0.3738, 0, 0.1677], ["Pd", "8j", 0.1959, 0.128, 0.5954], ["Sb", "2a", 0, 0, 0], ["As", "4h", 0, 0.3236, 0.5]], "relaxed_in": "r²SCAN", "starting_structure": "a calculated one from the Alexandria database"}, "values": {"unscreened_plasma_energy_of_free_electrons_eV": 4.29, "least_unscreened_plasma_energy_over_polarisations_eV": 3.43, "polarisation_of_plasmon_and_onset": "in the direction in which the crystal conducts best", "lowest_plasmon_eV": 16.65, "interband_onset_eV": null, "reflectance_percent": {"450 nm": 44, "550 nm": 53, "633 nm": 54, "650 nm": 54}, "permittivity_at_633_nm": {"ε1": -2.5, "ε2": 17}, "interband_ε2": {"0.5 eV": 62, "0.75 eV": 46, "1 eV": 32, "1.25 eV": 24, "1.5 eV": 20, "2 eV": 16, "3 eV": 11, "5 eV": 6.6}, "plasmonic_quality_−ε1/ε2_at_633_nm": 0.15, "colour_CIELAB": {"L*": 77, "a*": -1, "b*": 8, "C*": 8}, "sunlight_absorbed_by_an_opaque_piece_percent": 42, "daylight_through_a_10_nm_film_percent": 30, "width_of_hyperbolic_range_eV": 0.0, "absorption_of_a_small_sphere_in_water_um2_per_um3": {"400 to 700 nm": 20, "700 to 1350 nm": 6.1}, "mean_interband_ε2_from_800_to_2500_nm": 35}, "ground_state": {"method": "r²SCAN", "program": "dft", "energy_above_hull_meV_per_atom": 27, "magnetic_order": "none"}, "notes_on_the_results": {"notes": ["The free electrons' plasma energy is 4.29 eV (4.7 along b, 4.6 at 35° from c and 3.4 at 51° from a). The plasmon is given for light polarised in the direction in which the crystal conducts best. That polarisation's ε₁ first rises through zero at 2.69 eV, but with an ε₂ of 11 that is too damped to count as a plasmon. The lowest zero that is sharp, or has little loss, is the plasmon at 16.65 eV.", "For light polarised in the direction in which the crystal conducts best, the ε₂ of the transitions between bands is already over 1 at 0.3 eV, the lowest energy that is looked at, so no onset is given. A clear window, in which it stays under 1 just above the plasmon, is looked for only where the plasmon lies under 5 eV.", "At 633 nm, depending on the polarisation, the reflectance runs from 51 to 57%, a contrast of 5 points by the unrounded values.", "The absorption of a small sphere of it in water has no strong, clear peak between 0.5 and 5 eV, but rises to 64 μm² per μm³ by 5 eV. The sphere's plasmon needs ε₁ near −3.5 and a small ε₂.", "From 4.34 eV to 5.68 eV, ε₁ is negative for one polarisation and positive for another, and that is the widest of several such stretches. But to count as hyperbolic it has to be larger in size than ε₂ in both, and no such range is 0.05 eV wide. Within that stretch it comes nearest at 5.06 eV, where ε is −0.82 + 6.6i along b and 0.80 + 6.5i at 53° from a.", "The remaining notes are on the crystal's structure and ground state.", "Another structure of this formula, one from Alexandria in space group C2/m too but with its atoms arranged differently, lies 16 meV per atom below the crystal."]}, "run_times": {"this_property": ["r²SCAN single point with independent-particle optics (11 atoms, 360 k-points, 180-point k-mesh for the optics, 191 bands, k·p interpolation between the k-points): 2.3 min on 16 vCPUs (Intel Xeon)."]}}